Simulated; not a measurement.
{"material": "amorphous Ge₃₁Se₅₂Te₁₇", "family": "infrared chalcogenide glasses", "design": {"base": "Se", "second": "Te", "second_percent": 17, "third": "Ge", "third_percent": 31, "fourth": null, "fourth_percent": 0}, "nominal_atomic_percent": {"Ge": 31.0, "Se": 52.0, "Te": 17.0}, "method": "One cell of this glass, which learned potentials quenched from the melt and DFT then relaxed. One cell's values scatter about the glass's. The melts were cooled under a load, which was chosen to bring six trial glasses near their measured densities. So fast a quench leaves more disorder than a real glass has, and the composition may really crystallise or unmix. VASP then calculated the cells in r²SCAN+rVV10 at one k-point, without spin. A cell counts as relaxed if no force is over 0.15 eV/Å. A learned potential proposes how the ions follow a strain or a field, and directions in which it slides are pinned. That can leave one cell's modulus a fifth too high. The moduli are Voigt's averages, an upper bound. Neighbours are counted within 0.4 Å of the sum of their covalent radii but not across four-membered rings, and their means are over the atoms. The mean bond length averages each kind of bond's median. The formation energy is from the elements' crystals and molecules, whose runs had their own cutoff and k-meshes, with no correction. The electrons' responses are plain r²SCAN's. The spectrum is of independent electrons on a finer mesh, with the empty bands raised by HSE06's shift. Tauc's line is fitted where α is 100,000 to 400,000 per cm. The index is at 1550 nm, from that spectrum alone. The index leaves out the defects' absorption, below the Tauc gap or under 0.25 eV in r²SCAN. A nearly gapless cell's index can be a fifth from the others'.", "check_against_measurements": {"summary": "Against measurements on chalcogenide films and glasses, this method's mean error, and its root-mean-square error in a change, were: density 3% low and 4% (32 cases, and 1 with no value); Young's modulus 14% low and 20% (32 cases); index 7% high and 11% (18 cases); dielectric constant κ 4% high and 24% (8 cases, and 2 with no value); Tauc gap 22% low and 29% (27 cases). Over amorphous materials of all sorts, they were 1% high and 2% for 50 bond lengths, and 1% high and 13% for 53 coordination numbers. Between like materials the Tauc gap did no better than predicting no change. There were too few cases to judge dielectric constant κ. No formation energy or thermal conductivity was compared.", "properties": {"density": {"bar": "met", "least_change_taken_as_resolved": "10%"}, "Young's modulus": {"bar": "missed, with an error in a change of 20%, against a bar of 13% and 44% for predicting no change", "least_change_taken_as_resolved": "22%"}, "refractive index": {"bar": "missed, with an error in a change of 11%, against a bar of 3.5% and 22% for predicting no change", "least_change_taken_as_resolved": "13%"}, "mean bond length": {"bar": "missed, with an error in a change of 2.7% among films, against a bar of 2% and 22% for predicting no change", "least_change_taken_as_resolved": "4%"}, "mean coordination number": {"bar": "missed, with an error in a change of 13% (15% among films), against a bar of 10% and 69% for predicting no change", "least_change_taken_as_resolved": "17%"}}, "failed": {"Tauc gap, between like materials": "an error in a change of 29%, against a bar of 9% and 24% for predicting no change"}}, "atoms_in_the_cell": {"Ge": 31, "Se": 52, "Te": 17}, "density_g_per_cm3": 4.371, "youngs_modulus_gpa": 15.814, "mean_coordination": 2.62, "mean_bond_length_angstrom": 2.44, "formation_energy_ev_per_atom": -0.142, "bulk_modulus_gpa": 12.493, "shear_modulus_gpa": 6.134, "failures": [], "structure_from_the_learned_potential": {"cubic_cell_side_angstrom": 14.851, "positions_angstrom": {"Ge": [[11.021, 11.1, 9.404], [13.478, 13.421, 7.731], [3.68, 5.267, 5.402], [10.667, 9.881, 12.363], [0.427, 6.762, 8.34], [14.494, 9.725, 7.812], [0.458, 1.33, 9.003], [12.949, 3.932, 7.58], [5.765, 4.536, 8.557], [2.62, 0.127, 10.909], [2.101, 1.073, 14.508], [14.193, 13.82, 1.06], [6.81, 3.439, 5.275], [4.848, 8.334, 12.477], [8.94, 4.718, 14.799], [9.34, 4.353, 7.68], [3.348, 10.637, 14.674], [3.81, 2.742, 2.915], [1.515, 5.659, 2.293], [8.145, 13.835, 8.4], [7.807, 10.313, 2.812], [5.394, 12.572, 9.841], [13.318, 11.636, 13.098], [8.223, 8.196, 14.566], [14.167, 2.936, 0.856], [10.811, 1.098, 7.683], [9.028, 12.921, 1.662], [1.474, 7.734, 13.775], [9.584, 1.425, 0.937], [2.667, 12.096, 2.409], [6.885, 4.954, 12.551]], "Se": [[9.065, 4.004, 12.505], [13.842, 1.015, 2.23], [7.155, 7.396, 12.351], [1.484, 10.063, 13.297], [8.701, 10.297, 13.694], [3.59, 12.909, 0.387], [7.728, 5.882, 8.532], [12.172, 2.217, 6.113], [6.046, 2.532, 7.356], [10.245, 8.847, 10.329], [3.914, 13.02, 4.223], [9.783, 2.577, 9.234], [3.087, 12.704, 10.361], [6.545, 4.744, 0.052], [0.266, 0.139, 6.973], [8.669, 11.555, 8.604], [6.784, 12.342, 2.134], [11.897, 14.456, 9.186], [1.75, 8.591, 7.518], [3.82, 0.873, 12.856], [6.909, 8.34, 1.689], [0.233, 0.079, 11.007], [2.811, 1.777, 9.178], [6.753, 13.273, 11.675], [9.958, 14.815, 2.783], [0.603, 14.147, 13.964], [0.323, 12.37, 2.718], [9.16, 3.687, 5.407], [2.964, 0.747, 1.877], [3.684, 6.841, 13.912], [5.374, 10.399, 13.492], [9.165, 14.792, 6.459], [14.488, 4.297, 2.81], [12.537, 9.278, 13.601], [5.821, 13.824, 7.874], [3.174, 9.789, 2.026], [0.372, 7.3, 0.977], [12.338, 12.572, 0.388], [9.067, 13.581, 14.198], [10.084, 10.92, 2.411], [10.095, 6.802, 0.037], [1.092, 3.138, 14.127], [11.294, 5.644, 7.926], [3.807, 5.709, 7.761], [11.041, 12.162, 11.775], [13.358, 7.999, 8.993], [3.548, 4.653, 1.51], [13.674, 2.968, 9.62], [9.674, 3.59, 1.884], [11.228, 1.243, 14.016], [2.753, 3.102, 5.004], [7.597, 9.925, 5.16]], "Te": [[6.214, 1.798, 3.348], [12.141, 12.27, 5.812], [12.27, 3.53, 13.976], [14.017, 10.343, 5.354], [14.804, 5.176, 6.321], [7.379, 0.593, 14.677], [3.592, 11.218, 5.956], [6.018, 5.75, 4.471], [2.103, 7.098, 4.397], [14.59, 11.754, 9.393], [5.077, 3.886, 11.023], [3.862, 8.576, 10.126], [8.107, 0.346, 10.656], [6.1, 10.079, 9.389], [1.637, 5.62, 10.37], [5.192, 9.104, 5.147], [14.675, 6.466, 12.213]]}}, "structure_relaxed_by_dft": {"cubic_cell_side_angstrom": 14.796, "positions_angstrom": {"Ge": [[11.007, 10.938, 9.262], [13.5, 13.449, 7.548], [3.678, 5.263, 5.404], [10.564, 9.84, 12.258], [0.463, 6.773, 8.356], [14.434, 9.698, 7.683], [0.509, 1.372, 8.953], [12.899, 3.938, 7.539], [5.728, 4.512, 8.519], [2.651, 0.166, 10.96], [2.044, 1.102, 14.544], [14.068, 13.813, 1.106], [6.785, 3.379, 5.239], [4.789, 8.277, 12.474], [8.921, 4.704, 14.718], [9.305, 4.327, 7.679], [3.235, 10.585, 14.668], [3.791, 2.709, 2.95], [1.507, 5.606, 2.307], [8.113, 13.787, 8.345], [7.84, 10.206, 2.814], [5.424, 12.515, 9.898], [13.301, 11.541, 12.978], [8.204, 8.161, 14.501], [14.055, 3.001, 0.845], [10.767, 1.093, 7.592], [9.098, 12.817, 1.666], [1.408, 7.651, 13.713], [9.577, 1.394, 0.912], [2.59, 12.174, 2.429], [6.85, 4.934, 12.469]], "Se": [[9.02, 3.943, 12.444], [13.514, 1.094, 2.152], [7.117, 7.39, 12.287], [1.408, 9.992, 13.232], [8.685, 10.286, 13.696], [3.545, 12.863, 0.364], [7.692, 5.849, 8.554], [12.151, 2.225, 6.041], [5.992, 2.499, 7.319], [10.097, 8.74, 10.279], [3.906, 13.026, 4.224], [9.78, 2.535, 9.21], [3.138, 12.672, 10.548], [6.52, 4.738, 0.029], [0.37, 0.249, 6.876], [8.67, 11.511, 8.517], [6.831, 12.223, 2.061], [11.877, 14.366, 9.046], [1.771, 8.592, 7.444], [3.798, 0.983, 12.922], [6.949, 8.208, 1.718], [0.256, 0.11, 10.954], [2.892, 1.748, 9.168], [6.938, 13.106, 11.639], [9.922, 14.753, 2.806], [0.536, 14.145, 13.964], [0.344, 12.762, 2.986], [9.123, 3.699, 5.386], [2.712, 0.78, 2.029], [3.608, 6.746, 13.873], [5.315, 10.281, 13.607], [9.072, 14.775, 6.381], [14.45, 4.241, 2.873], [12.468, 9.211, 13.45], [5.763, 13.752, 7.897], [2.865, 9.824, 2.09], [0.322, 7.203, 0.981], [12.396, 12.332, 0.421], [9.182, 13.505, 14.142], [10.126, 10.807, 2.45], [10.1, 6.781, 14.726], [1.062, 3.166, 14.088], [11.245, 5.638, 7.903], [3.816, 5.761, 7.739], [11.062, 12.084, 11.619], [13.381, 8.044, 9.066], [3.565, 4.615, 1.539], [13.632, 2.961, 9.581], [9.636, 3.571, 1.865], [11.234, 1.236, 13.942], [2.762, 3.087, 5.057], [7.595, 9.829, 5.149]], "Te": [[6.182, 1.71, 3.326], [12.152, 12.276, 5.647], [12.188, 3.571, 13.869], [13.987, 10.3, 5.206], [14.724, 5.251, 6.282], [7.411, 0.518, 14.556], [3.596, 11.167, 5.896], [6.031, 5.709, 4.476], [2.097, 7.082, 4.387], [14.655, 11.786, 9.165], [5.021, 3.847, 10.969], [3.746, 8.616, 10.155], [8.116, 0.353, 10.594], [6.004, 10.011, 9.371], [1.643, 5.569, 10.351], [5.158, 9.078, 5.037], [14.572, 6.316, 12.182]]}}, "run_times": ["melt and quench on a learned NEP in LAMMPS, and an anneal on PET-MAD-S 1.6, 6 runs (100 atoms): 900 to 1,149 s each on 4 vCPUs (AMD EPYC).", "r²SCAN+rVV10 relaxation in VASP, 6 runs (100 atoms): 387 to 1,464 s each on 16 vCPUs (AMD EPYC, Intel Xeon).", "r²SCAN response to a field in VASP, 4 runs (100 atoms): 1,895 to 2,619 s each on 16 vCPUs (AMD EPYC, Intel Xeon).", "r²SCAN+rVV10 force constants in VASP, 4 runs (100 atoms): 375 to 972 s each on 16 vCPUs (AMD EPYC, Intel Xeon).", "r²SCAN+rVV10 elastic constants in VASP, 6 runs (100 atoms): 703 to 1,572 s each on 16 vCPUs (AMD EPYC, Intel Xeon).", "HSE06 levels in VASP, 4 runs (100 atoms): 200 to 372 s each on 16 vCPUs (AMD EPYC, Intel Xeon).", "r²SCAN optical spectrum in VASP, 4 runs (100 atoms): 426 to 1,044 s each on 16 vCPUs (AMD EPYC, Intel Xeon)."]}